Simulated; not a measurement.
{"formula": "CuSO4·5H2O", "space_group": "P-1", "property": "a calculation that gave no result", "of": "relaxed structure and ground state", "method": {"name": "r²SCAN", "program": "ABINIT 10.8.3", "in_general": "The crystal is relaxed with density functional theory in ABINIT, a plane-wave PAW code, using r²SCAN, a meta-GGA functional, with spin. DFT starts from a learned potential's guess (PET-MAD or PET-OMat) where that lies near the starting structure, and from the starting structure too where the guess goes far. A few collinear magnetic orders are tried wherever a moment survives, and the relaxation keeps the starting symmetry unless such an order lowers it. All this is at 0 K, for perfectly ordered crystals, without zero-point energy, spin–orbit coupling, a Hubbard U or long-range dispersion forces. ABINIT's PAW files are the JTH set, which was made with PBE."}, "notes": ["Its times may leave out other runs that it had begun."], "structure": {"relaxed_in": null, "starting_structure": "a calculated one from the Materials Project", "before_relaxation": {"space_group": "P-1", "cell": {"a": 5.971, "b": 6.057, "c": 10.837, "alpha": 77.61, "beta": 82.36, "gamma": 72.98}, "sites": [["Cu", "1a", 0, 0, 0], ["Cu", "1g", 0, 0.5, 0.5], ["H", "2i", 0.0646, 0.2029, 0.7028], ["H", "2i", 0.1204, 0.3038, 0.0991], ["H", "2i", 0.1644, 0.6391, 0.8808], ["H", "2i", 0.2358, 0.7827, 0.5094], ["H", "2i", 0.2543, 0.6005, 0.6419], ["H", "2i", 0.3062, 0.9056, 0.3048], ["H", "2i", 0.3226, 0.1673, 0.6273], ["H", "2i", 0.3368, 0.1042, 0.3695], ["H", "2i", 0.3431, 0.1832, 0.8766], ["H", "2i", 0.4307, 0.8949, 0.8927], ["S", "2i", 0.3771, 0.5081, 0.215], ["O", "2i", 0.0192, 0.7419, 0.9169], ["O", "2i", 0.1484, 0.6884, 0.5745], ["O", "2i", 0.1497, 0.2063, 0.6179], ["O", "2i", 0.2046, 0.7436, 0.1898], ["O", "2i", 0.2965, 0.0344, 0.9039], ["O", "2i", 0.3361, 0.3913, 0.3482], ["O", "2i", 0.3619, 0.3593, 0.1246], ["O", "2i", 0.3739, 0.93, 0.3772], ["O", "2i", 0.3785, 0.4588, 0.8023]]}}, "notes_on_the_results": {"notes": ["It was stopped before it finished."]}, "run_times": {"this_calculation": ["The learned potential PET-MAD, first guess at the structure, which DFT may not use (42 atoms): 33 s on 4 vCPUs (AMD EPYC).", "ABINIT, r²SCAN single point, 2 runs (42 atoms, 18 k-points, spin-polarised, light settings): 14 to 17 min each on 16 vCPUs.", "The learned potential PET-OMat, finite-difference Hessian to precondition DFT's relaxation, 2 runs (42 atoms): 19 to 35 s each on 4 vCPUs.", "ABINIT, r²SCAN relaxation, unfinished, 2 runs (42 atoms, spin-polarised): 8.0 h (18 k-points) and 8.0 h (12 k-points) on 16 vCPUs.", "Together these used 264 vCPU-hours."]}}